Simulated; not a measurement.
{"formula": "Sc4NS", "space_group": "C2/m", "property": "band gap", "method": {"name": "HSE06, without phonons or spin–orbit coupling", "program": "dft", "known_error": "In our tests HSE06 left no gap in two magnets that are measured to have one of about 1 eV or more."}, "notes": ["The calculation keeps the crystal's symmetry, so it could miss a gap that needs orbitals or charges to order, or atoms to pair."], "caution": "The crystal's structure or ground state is in some doubt; see the notes after the results.", "structure": {"cell": {"a": 11.021, "b": 3.383, "c": 6.027, "beta": 100.27}, "sites": [["Sc", "4i", 0.125, 0, 0.3353], ["Sc", "4i", 0.384, 0, 0.1019], ["N", "2a", 0, 0, 0], ["S", "2d", 0, 0.5, 0.5]], "relaxed_in": "r²SCAN", "starting_structure": "a calculated one from the Alexandria database"}, "values": {"band_gap_eV": 0.0, "sizes_of_the_largest_moments_within_atomic_spheres_μB": {"Sc": 0.12}}, "ground_state": {"method": "r²SCAN", "program": "dft", "energy_above_hull_meV_per_atom": 85, "band_gap_eV": 0.0, "magnetic_order": "antiferromagnetic"}, "notes_on_the_results": {"notes": ["The remaining notes are on the crystal's structure and ground state.", "Only some starts reach its moments, and DFT often gives such a metal moments that the real one lacks, so this one's may not be real."]}, "run_times": {"this_property": ["HSE06 single point with band energies (6 atoms, 128 k-points, bands at 8 k-points, spin-polarised): 76 s on 16 vCPUs (AMD EPYC)."]}}